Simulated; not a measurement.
{"formula": "Ca2ZrS4", "space_group": "Pbam", "property": "electric field gradients and quadrupole couplings", "method": {"name": "r²SCAN", "program": "dft", "known_error": "In our tests on 74 crystals, 83 quadrupole couplings of various elements lay typically 10% from the measured ones, and within 25% four times in five, though small ones can be far off."}, "notes": ["The gradients are for atoms at rest. Vzz is the tensor's principal value of largest size. A coupling is the size of eQVzz/h, for the isotope's tabulated quadrupole moment Q (Stone, IAEA, INDC(NDS)-0833, 2021). A site's number counts its element's sites in the structure's order.", "The remaining notes are on the crystal's structure and ground state.", "The gap in r²SCAN is typically 20 to 30% too narrow, by our tests."], "structure": {"cell": {"a": 6.999, "b": 11.764, "c": 3.888}, "sites": [["Ca", "4g", 0.0943, 0.3169, 0], ["Zr", "2b", 0, 0, 0.5], ["S", "4g", 0.238, 0.0453, 0], ["S", "4h", 0.1213, 0.7965, 0.5]], "relaxed_in": "r²SCAN", "starting_structure": "a calculated one from the Alexandria database"}, "values": {"sites": {"Ca": {"Vzz_1e21_V_per_m2": 2.15, "asymmetry": 0.71, "isotope": "43Ca", "quadrupole_coupling_size_MHz": 2.12, "highest_NQR_line_MHz": 0.431}, "Zr": {"Vzz_1e21_V_per_m2": -6.36, "asymmetry": 0.31, "isotope": "91Zr", "quadrupole_coupling_size_MHz": 27.1, "highest_NQR_line_MHz": 7.97}, "S1": {"Vzz_1e21_V_per_m2": -1.6, "asymmetry": 0.45, "Vzz_axis": "at 83° to its shortest bond (to Zr)", "isotope": "33S", "quadrupole_coupling_size_MHz": 2.69, "highest_NQR_line_MHz": 1.39}, "S2": {"Vzz_1e21_V_per_m2": 0.97, "asymmetry": 0.44, "Vzz_axis": "at 64° to its shortest bond (to Zr)", "isotope": "33S", "quadrupole_coupling_size_MHz": 1.62, "highest_NQR_line_MHz": 0.837}}}, "ground_state": {"method": "r²SCAN", "program": "dft", "energy_above_hull_meV_per_atom": 23, "magnetic_order": "none"}, "notes_on_the_results": {"notes": ["By Löwdin's projections, S1's p orbital along the axis of Vzz holds 1.64 electrons, and the two across it 1.60 each on average; S2's p orbital along the axis of Vzz holds 1.62 electrons, and the two across it 1.63 each on average. These counts move charge from anions to cations, so they compare only between sites with like neighbours, and to about 0.03 electron. In our tests an imbalance of under 0.2 electron followed the gradient poorly.", "The remaining notes are on the crystal's structure and ground state.", "Another structure of this formula, one from our own calculations in space group Cmmm, lies 21 meV per atom below the crystal."]}, "run_times": {"this_property": ["r²SCAN single point with electric field gradients (14 atoms, 120 k-points): 27 s on 4 vCPUs (AMD EPYC).", "r²SCAN single point (14 atoms, 120 k-points): 21 s on 4 vCPUs (AMD EPYC).", "Together these used 3.2 vCPU-minutes."]}}